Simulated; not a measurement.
{"formula": "Cd2MnPuO6", "space_group": "R-3", "property": "electric field gradients and quadrupole couplings", "method": {"name": "r²SCAN+U (U = 1.7 eV on Mn and 1 eV on Pu)", "program": "dft", "known_error": "In our tests on 74 crystals, none a known magnet or with a U, 83 quadrupole couplings lay typically 10% from the measured ones, but small ones can be far off, and in four salts with nearly degenerate d orbitals Fe's Mössbauer splittings were mostly 1.6 to 3 times too large."}, "notes": ["The gradients are for atoms at rest. Vzz is the tensor's principal value of largest size. A coupling is the size of eQVzz/h, for the isotope's tabulated quadrupole moment Q (Stone, IAEA, INDC(NDS)-0833, 2021).", "Spin–orbit coupling is left out, which can move the gradients at and beside Pu. In our tests it moved some heavy elements' by next to nothing, and Bi's in Bi₂Se₃ by over half.", "The gradients are those of the magnetic state, whose order, uneven filling of the orbitals or slight distortion can give a site a gradient or an asymmetry that the structure's symmetry forbids. Where it makes a site's atoms differ, the largest is given. An NQR line leaves out the hyperfine field of that order, which would split it.", "The remaining notes are on the crystal's structure and ground state.", "In our tests on oxides, the gap in r²SCAN with a U missed measured ones by 0.5 eV on average, and was about as often too wide as too narrow.", "With spin–orbit coupling a gap in r²SCAN+U is usually too narrow, so it needn't be nearer the real one than the gap without.", "r²SCAN+U can choose the wrong magnetic order, or give one to a crystal that really has none."], "caution": "Some of these results are doubtful; see the notes after them.", "values": {"sites": {"Cd": {"Vzz_1e21_V_per_m2": 16.6, "asymmetry": 0.0}, "Mn": {"Vzz_1e21_V_per_m2": -0.3, "asymmetry": 0.0, "Vzz_axis": "along c", "isotope": "55Mn", "quadrupole_coupling_size_MHz": 2.38, "highest_NQR_line_MHz": 0.714}, "Pu": {"Vzz_1e21_V_per_m2": null}, "O": {"Vzz_1e21_V_per_m2": 5.25, "asymmetry": 0.93, "isotope": "17O", "quadrupole_coupling_size_MHz": 3.25, "highest_NQR_line_MHz": 0.87}}}, "structure": {"cell": {"a": 5.467, "c": 14.632}, "sites": [["Cd", "6c", 0, 0, 0.2747], ["Mn", "3a", 0, 0, 0], ["Pu", "3b", 0, 0, 0.5], ["O", "18f", -0.0196, 0.3877, 0.2589]], "relaxed_in": "r²SCAN+U (U = 1.7 eV on Mn and 1 eV on Pu)", "starting_structure": "a calculated one from the Alexandria database"}, "ground_state": {"method": "r²SCAN+U", "program": "dft", "energy_above_hull_meV_per_atom": 123, "magnetic_order": "ferromagnetic", "kind_of_order_is_decided_in_this_method": false}, "notes_on_the_results": {"notes": ["In 10²¹ V/m², Vzz comes out as −34.3 (asymmetry 0.00) at Pu. That isn't given as a value, since the f shell may be partly filled, and this calculation can't be relied on for which of its orbitals are filled.", "By Löwdin's projections, Mn's d orbitals hold 4.93 electrons, and dxy + dx²−y² − (dxz + dyz)/2 − dz² is −0.02, with z along the axis of Vzz. These counts move charge from anions to cations, so they compare only between sites with like neighbours, and to about 0.03 electron. A positive imbalance makes Vzz more positive, but uneven p orbitals, which aren't counted, often outweigh it.", "Where the asymmetry is near 1, Vzz's sign and axis say little.", "The remaining notes are on the crystal's structure and ground state.", "The ground state's moments on plutonium are the spins alone, without the orbital moments that spin–orbit coupling brings. The real moments on plutonium, and their order, may be quite different, or they may vanish.", "The magnetic order is undecided, since the lowest states are too close to rank with confidence.", "The gap depends on the order: in r²SCAN+U and on the same k-points, another state, with opposed spins and no net moment, has a gap that is 0.21 eV wider.", "The electrons with a U may settle in several states, and this is the lowest that a search found in this cell."]}, "run_times": {"this_property": ["r²SCAN+U single point with electric field gradients (10 atoms, 400 k-points, spin-polarised): 30 s on 16 vCPUs (Intel Xeon).", "r²SCAN+U single point (10 atoms, 400 k-points, spin-polarised): 36 s on 16 vCPUs (Intel Xeon).", "Together these used 18 vCPU-minutes."]}}